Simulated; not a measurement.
{"formula": "MnAs", "space_group": "P6_3/mmc", "property": "relaxed structure and ground state", "method": {"name": "PBE0", "program": "dft", "in_general": "The crystal is relaxed with density functional theory in a plane-wave PAW code, using PBE0, a hybrid functional with a quarter of exact exchange, with spin. DFT starts from a learned potential's guess (PET-MAD or PET-OMat) where that lies near the starting structure, and from the starting structure too where the guess goes far. A few collinear magnetic orders are tried wherever a moment survives, and the relaxation keeps the starting symmetry unless such an order lowers it. All this is at 0 K, for perfectly ordered crystals, without zero-point energy, spin–orbit coupling, a Hubbard U or long-range dispersion forces. Here r²SCAN relaxes each crystal first and searches its magnetic orders. PBE0 then relaxes it again on a coarser k-mesh, and its energy is corrected to the usual mesh by the change that r²SCAN shows between the two. In HSE06, where we tested it, that leaves an error of about 2 meV per atom in an insulator, and up to 20 in a metal. Where both functionals give a crystal no moments and a gap of over 0.15 eV, and r²SCAN shows that the coarser mesh displaces its structure, that is corrected in the same way.", "caveats": ["In a magnetic alloy or element, PBE0 has several states of the d orbitals, and one of lower symmetry may lie below this one. In our tests in HSE06 one did in four of eight such metals, by 0.04 to 0.21 eV per atom. Opposed spins can themselves lower the symmetry and reach such a state, so the difference between the two orders may be off by as much.", "It is sometimes given in P6₃mc, a subgroup of this structure's P6₃/mmc."]}, "notes": ["In a magnetic alloy or element, PBE0 has several states of the d orbitals, and one of lower symmetry may lie below this one. In our tests in HSE06 one did in four of eight such metals, by 0.04 to 0.21 eV per atom. Opposed spins can themselves lower the symmetry and reach such a state, so the difference between the two orders may be off by as much.", "PBE0 began from r²SCAN's result, and ran on a coarser k-mesh. Its energy is corrected to the usual mesh by the change that r²SCAN shows between the two, which in a metal leaves it uncertain by 5 to 20 meV per atom."], "values": {"volume_Å3_per_atom": 18.66, "density_g_per_cm3": 5.78, "formation_energy_eV_per_atom": -0.4, "band_gap_eV": 0.0, "magnetic_order": "ferromagnetic", "net_spin_moment_μB_per_formula_unit": 4.0, "largest_atomic_spin_moment_μB": 4.19}, "structure": {"cell": {"a": 3.811, "c": 5.936}, "sites": [["Mn", "2a", 0, 0, 0], ["As", "2c", "1/3", "2/3", 0.25]], "relaxed_in": "PBE0", "starting_structure": "a measured one from the Crystallography Open Database", "before_relaxation": {"space_group": "P6_3/mmc", "cell": {"a": 3.71, "c": 5.691}, "sites": [["Mn", "2a", 0, 0, 0], ["As", "2c", "1/3", "2/3", 0.25]]}}, "measured": ["Measured at an unlisted temperature: a = 3.710 Å and c = 5.691 Å (Wyckoff, Crystal Structures, volume 1, 1963; COD 9008898). That cell is probably in the old kX units, and so may be 0.2% too short. The relaxed volume is 10.1% larger."], "notes_on_the_results": {"notes": ["Relaxed MnAs: space group P6_3/mmc, 4 atoms in the primitive cell, 18.66 Å³ per atom, 5.78 g/cm³", "Neighbours: Mn has 6 As at 2.65 Å and 2 Mn at 2.97 Å [MnAs₆ octahedron]. As has 6 Mn at 2.65 Å.", "Formation energy: −0.400 eV per atom, from antiferromagnetic δ-Mn (space group Im-3m, not its usual form) and grey As (space group R-3m).", "Magnetism: ferromagnetic, with a net moment of 4.00 μB per formula unit (μ₀M = 1.250 T). The moments within atomic spheres, whose radii are about 0.4 of each atom's shortest bond and so grow with it, are Mn 4.19, As −0.27 μB. r²SCAN searched the magnetic orders from nine collinear starts, and its best with opposed spins was then relaxed in PBE0 too. In PBE0 that lies 152 meV per Mn above parallel spins, give or take 40 on these k-meshes. In r²SCAN itself, the best order with opposed spins lies 74 meV per Mn above parallel spins.", "r²SCAN had relaxed the crystal to 17.36 Å³ per atom.", "Band gap (PBE0): none, so it is a metal. The run keeps the crystal's symmetry, so it would miss a gap that needs orbitals or charges to order."]}, "run_times": {"this_calculation": ["The learned potential PET-OMat, first guess at the structure, which DFT may not use (4 atoms): 8 s on 4 vCPUs (Intel Xeon).", "r²SCAN single point, 12 runs (spin-polarised): from 5 s (4 atoms, 196 k-points) to 21 s (8 atoms, 845 k-points) on 4 vCPUs (AMD EPYC), summing to 2.1 min.", "r²SCAN single point, 5 runs (spin-polarised): from 7 s (8 atoms, 600 k-points) to 14 s (16 atoms, 216 k-points, light settings) on 16 vCPUs, summing to 54 s.", "r²SCAN relaxation (4 atoms, 700 k-points, spin-polarised, 6 steps): 12 s on 4 vCPUs (AMD EPYC).", "r²SCAN relaxation, 5 runs (spin-polarised): from 6 s (8 atoms, 280 k-points, 5 steps) to 14 s (8 atoms, 616 k-points, 6 steps) on 16 vCPUs (AMD EPYC), summing to 53 s.", "PBE0 single point, 4 runs (spin-polarised): from 3.1 min (4 atoms, 600 k-points) to 11 min (8 atoms, 300 k-points) on 16 vCPUs, summing to 27 min.", "PBE0 relaxation, 2 runs (spin-polarised, 4 steps): 12 min (4 atoms, 600 k-points) and 17 min (8 atoms, 300 k-points) on 16 vCPUs.", "Together these used 16 vCPU-hours."]}}